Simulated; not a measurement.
{"material": "amorphous Hf₆₆Ta₃₄ oxide", "family": "amorphous high-κ oxides", "design": {"base": "Hf", "second": "Ta", "second_percent": 34, "third": null, "third_percent": 0, "fourth": null, "fourth_percent": 0, "nitrogen": 0}, "nominal_atomic_percent": {"Hf": 20.82, "O": 68.45, "Ta": 10.73}, "method": "One cell of this glass, which learned potentials quenched from the melt and DFT then relaxed. One cell's values scatter about the glass's. Springs kept the hot anions from pairing. So fast a quench leaves more disorder than a real glass has, and the composition may really crystallise or unmix. VASP then calculated the cells in r²SCAN+rVV10 at one k-point, without spin. A cell counts as relaxed if no force is over 0.15 eV/Å. A learned potential proposes how the ions follow a strain or a field, and directions in which it slides are pinned. That can leave one cell's modulus a fifth too high. The moduli are Voigt's averages, an upper bound. Neighbours are counted within 1.32 times the cation's usual distance to its three nearest anions, and their means are over the cations. The mean bond length averages each kind of bond's median. The formation energy is from the elements' crystals and molecules, whose runs had their own cutoff and k-meshes, with no correction. The electrons' responses are plain r²SCAN's. The spectrum is of independent electrons on a finer mesh, with the empty bands raised by HSE06's shift. Tauc's line is fitted where α is 30,000 to 200,000 per cm, and no gap is given where it ends well below the cells' lowest transitions. The index is at 633 nm, from ε∞ in a finite field, with that spectrum's dispersion.", "check_against_measurements": {"summary": "Against measurements on dense films and bulk glasses of oxides and oxynitrides, this method's mean error, and its root-mean-square error in a change, were: density 1% low and 5% (45 cases); Young's modulus 18% low and 21% (29 cases); index 1% high and 3% (34 cases); dielectric constant κ 3% low and 37% (76 cases); Tauc gap 13% low and 23% (31 cases, and 1 with no value). Over amorphous materials of all sorts, they were 1% high and 2% for 50 bond lengths, and 1% high and 13% for 53 coordination numbers. No formation energy or thermal conductivity was compared.", "properties": {"density": {"bar": "met", "least_change_taken_as_resolved": "12%"}, "Young's modulus": {"bar": "missed, with an error in a change of 21% (23% among films), against a bar of 11% and 64% for predicting no change", "least_change_taken_as_resolved": "26%"}, "refractive index": {"bar": "missed, with an error in a change of 4.1% among films, against a bar of 3.5% and 19% for predicting no change", "least_change_taken_as_resolved": "7%"}, "dielectric constant κ": {"bar": "missed, with an error in a change of 37% (45% among films), against a bar of 15% and 90% for predicting no change", "least_change_taken_as_resolved": "57%"}, "Tauc gap": {"bar": "missed, with an error in a change of 23%, against a bar of 9% and 39% for predicting no change", "least_change_taken_as_resolved": "26%"}, "mean bond length": {"bar": "missed, with an error in a change of 2.7% among films, against a bar of 2% and 22% for predicting no change", "least_change_taken_as_resolved": "4%"}, "mean coordination number": {"bar": "missed, with an error in a change of 13% (15% among films), against a bar of 10% and 69% for predicting no change", "least_change_taken_as_resolved": "17%"}}}, "atoms_in_the_cell": {"Hf": 21, "O": 67, "Ta": 10}, "density_g_per_cm3": 8.659, "youngs_modulus_gpa": 122.282, "mean_coordination": 5.968, "mean_bond_length_angstrom": 2.067, "formation_energy_ev_per_atom": -3.476, "static_dielectric_constant": 17.949, "refractive_index": 2.077, "tauc_gap_ev": 4.914, "bulk_modulus_gpa": 84.252, "shear_modulus_gpa": 48.598, "electronic_dielectric_constant": 4.173, "hse06_gap_between_levels_at_gamma_ev": 4.963, "failures": [], "structure_from_the_learned_potential": {"cubic_cell_side_angstrom": 10.838, "positions_angstrom": {"Hf": [[6.015, 1.463, 6.391], [4.688, 10.153, 3.659], [10.38, 5.321, 7.207], [3.524, 7.379, 0.412], [10.114, 3.231, 4.061], [0.684, 6.01, 10.19], [2.985, 0.566, 1.053], [7.276, 9.245, 6.903], [4.579, 10.46, 8.819], [7.479, 4.036, 8.858], [9.434, 0.939, 2.101], [1.157, 0.493, 4.163], [0.624, 8.749, 1.368], [6.263, 9.811, 0.697], [9.855, 6.017, 2.522], [2.027, 3.888, 1.483], [8.243, 7.454, 9.607], [0.239, 2.307, 9.845], [6.744, 6.552, 2.055], [2.521, 7.507, 7.952], [4.33, 4.446, 4.288]], "O": [[0.511, 4.105, 5.793], [5.673, 10.352, 7.152], [7.818, 0.316, 6.199], [2.47, 2.983, 8.549], [3.197, 6.06, 3.993], [0.891, 9.446, 4.792], [4.623, 9.137, 10.559], [9.828, 1.207, 0.158], [6.334, 8.927, 5.097], [3.511, 8.86, 4.559], [8.88, 8.916, 5.443], [8.157, 10.69, 3.28], [6.147, 8.798, 2.618], [4.061, 6.755, 6.807], [6.623, 10.681, 9.626], [7.514, 2.219, 7.756], [8.983, 5.075, 4.261], [8.223, 5.482, 1.435], [3.218, 9.331, 8.061], [0.414, 7.427, 3.237], [1.826, 7.676, 10.034], [2.567, 8.149, 2.124], [2.236, 5.762, 0.805], [6.985, 5.875, 9.451], [0.972, 0.485, 9.194], [8.466, 4.66, 7.18], [0.613, 8.566, 7.98], [6.541, 5.92, 6.382], [4.042, 6.679, 9.308], [7.375, 8.091, 0.451], [6.243, 5.348, 3.75], [8.426, 7.496, 3.056], [8.52, 2.899, 5.509], [5.26, 0.798, 4.708], [3.699, 3.696, 0.08], [3.398, 3.474, 2.91], [4.91, 0.051, 1.758], [4.632, 1.602, 7.832], [7.614, 0.578, 0.935], [6.359, 2.616, 10.033], [1.578, 7.427, 5.971], [8.833, 8.814, 8.218], [1.287, 5.68, 8.211], [5.315, 4.302, 8.349], [10.334, 1.413, 5.143], [4.016, 1.086, 10.178], [1.908, 9.978, 0.478], [2.84, 0.272, 3.121], [6.458, 7.943, 8.273], [10.463, 6.955, 0.816], [10.774, 10.222, 2.51], [8.784, 2.642, 2.767], [10.718, 2.618, 7.754], [0.42, 1.892, 2.915], [10.103, 9.19, 10.549], [9.116, 0.589, 8.69], [10.382, 10.506, 6.882], [2.042, 1.449, 5.778], [3.281, 3.929, 5.94], [5.915, 3.391, 5.4], [0.54, 4.092, 10.688], [5.024, 6.392, 1.187], [8.924, 3.088, 9.813], [9.708, 6.094, 9.128], [1.721, 2.045, 0.593], [9.947, 6.885, 6.236], [0.357, 4.511, 2.712]], "Ta": [[1.876, 3.019, 6.7], [2.211, 7.612, 4.092], [4.296, 2.91, 9.407], [7.419, 4.617, 5.335], [7.877, 1.344, 10.046], [7.773, 9.035, 3.889], [5.399, 6.3, 7.993], [10.549, 10.023, 8.93], [10.729, 8.641, 6.172], [9.269, 1.459, 6.758]]}}, "structure_relaxed_by_dft": {"cubic_cell_side_angstrom": 10.833, "positions_angstrom": {"Hf": [[6.019, 1.468, 6.397], [4.696, 10.153, 3.667], [10.363, 5.293, 7.217], [3.519, 7.393, 0.393], [10.12, 3.235, 4.062], [0.682, 6.012, 10.186], [2.992, 0.585, 1.079], [7.266, 9.236, 6.897], [4.557, 10.456, 8.811], [7.473, 4.035, 8.877], [9.431, 0.938, 2.11], [1.158, 0.492, 4.169], [0.629, 8.749, 1.36], [6.262, 9.799, 0.691], [9.849, 6.017, 2.518], [2.015, 3.895, 1.477], [8.23, 7.449, 9.602], [0.243, 2.309, 9.845], [6.737, 6.54, 2.041], [2.514, 7.491, 7.932], [4.335, 4.433, 4.27]], "O": [[0.507, 4.096, 5.787], [5.684, 10.361, 7.168], [7.815, 0.313, 6.199], [2.466, 2.99, 8.564], [3.194, 6.04, 3.989], [0.899, 9.436, 4.787], [4.63, 9.13, 10.531], [9.816, 1.218, 0.166], [6.312, 8.956, 5.095], [3.525, 8.839, 4.55], [8.864, 8.9, 5.445], [8.164, 10.681, 3.287], [6.144, 8.788, 2.614], [4.053, 6.737, 6.789], [6.613, 10.689, 9.628], [7.504, 2.218, 7.769], [8.983, 5.069, 4.252], [8.224, 5.474, 1.418], [3.213, 9.317, 8.033], [0.41, 7.43, 3.22], [1.81, 7.687, 10.02], [2.569, 8.149, 2.117], [2.237, 5.767, 0.789], [6.972, 5.88, 9.448], [0.976, 0.492, 9.177], [8.439, 4.652, 7.186], [0.614, 8.558, 7.963], [6.554, 5.957, 6.364], [4.031, 6.685, 9.292], [7.373, 8.081, 0.455], [6.234, 5.333, 3.734], [8.413, 7.466, 3.066], [8.517, 2.895, 5.52], [5.272, 0.81, 4.707], [3.69, 3.691, 0.085], [3.395, 3.457, 2.897], [4.917, 0.039, 1.757], [4.612, 1.607, 7.824], [7.624, 0.546, 0.943], [6.359, 2.62, 10.048], [1.574, 7.413, 5.958], [8.831, 8.822, 8.226], [1.282, 5.671, 8.204], [5.315, 4.304, 8.345], [10.325, 1.403, 5.132], [4.013, 1.085, 10.182], [1.934, 9.98, 0.486], [2.85, 0.274, 3.138], [6.457, 7.944, 8.277], [10.45, 6.957, 0.806], [10.788, 10.228, 2.508], [8.778, 2.642, 2.775], [10.71, 2.638, 7.752], [0.432, 1.897, 2.924], [10.099, 9.208, 10.558], [9.124, 0.599, 8.69], [10.369, 10.499, 6.876], [2.034, 1.443, 5.791], [3.286, 3.924, 5.926], [5.914, 3.399, 5.416], [0.534, 4.093, 10.685], [5.014, 6.405, 1.178], [8.928, 3.09, 9.812], [9.693, 6.092, 9.115], [1.705, 2.043, 0.603], [9.948, 6.86, 6.235], [0.361, 4.514, 2.717]], "Ta": [[1.881, 3.022, 6.71], [2.217, 7.603, 4.079], [4.303, 2.901, 9.409], [7.418, 4.618, 5.336], [7.882, 1.342, 10.053], [7.756, 9.021, 3.878], [5.398, 6.293, 7.981], [10.553, 10.012, 8.923], [10.716, 8.624, 6.156], [9.266, 1.451, 6.756]]}}, "run_times": ["melt and quench on the learned potential PET-MAD-S 1.6 (with VASP's single points, to correct its pressure), 4 runs (98 atoms): 5,682 to 8,056 s each on 4 vCPUs (AMD EPYC).", "r²SCAN+rVV10 relaxation in VASP, 6 runs (98 to 102 atoms): 332 to 3,121 s each on 16 vCPUs (AMD EPYC, Intel Xeon).", "r²SCAN response to a field in VASP, 4 runs (98 to 102 atoms): 885 to 1,784 s each on 16 vCPUs (AMD EPYC, Intel Xeon).", "r²SCAN+rVV10 force constants in VASP, 4 runs (98 to 102 atoms): 463 to 785 s each on 16 vCPUs (AMD EPYC, Intel Xeon).", "r²SCAN+rVV10 elastic constants in VASP, 6 runs (98 to 102 atoms): 761 to 1,495 s each on 16 vCPUs (AMD EPYC, Intel Xeon).", "HSE06 levels in VASP, 4 runs (98 to 102 atoms): 198 to 486 s each on 16 vCPUs (AMD EPYC, Intel Xeon).", "r²SCAN optical spectrum in VASP, 4 runs (98 to 102 atoms): 645 to 809 s each on 16 vCPUs (AMD EPYC, Intel Xeon).", "melt and quench on the learned potential PET-MAD-S 1.6, 2 runs (102 atoms): 5,418 to 5,732 s each on 4 vCPUs (Intel Xeon)."]}